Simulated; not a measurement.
{"formula": "Cs2KPuO5", "space_group": "Immm", "property": "magnetic ordering temperature, exchange couplings and magnons", "method": {"name": "r²SCAN+U (U = 1 eV on Pu) fit to collinear orders' energies, with a classical Monte Carlo", "program": "The DFT code and UppASD 6.0.2", "known_error": "Our tests had too few crystals with such spins to give its error."}, "notes": ["These values belong to the calculated collinear order, which may well not be the real one, and another order would have others.", "The couplings are from the energies of collinear orders, with the relaxed crystal held. 16 runs were made, in cells of up to 36 atoms. The k-meshes have 15 to 36 points.", "The Curie–Weiss temperature is much rougher than an ordering temperature, and can have the wrong sign where couplings compete.", "With the same couplings, quantum spins S would have mean-field and Curie–Weiss temperatures (S + 1)/S times as large as these classical ones.", "With a U the couplings and magnons may still be too strong. Classical spins order too low, which can hide that in the temperature.", "The remaining notes are on the crystal's structure and ground state.", "With spin–orbit coupling a gap in r²SCAN+U is usually too narrow, so it needn't be nearer the real one than the gap without.", "r²SCAN+U can choose the wrong magnetic order, or give one to a crystal that really has none."], "caution": "Some of these results are doubtful; see the notes after them.", "values": {"neel_temperature_K": null}, "structure": {"cell": {"a": 4.331, "b": 6.287, "c": 13.75}, "sites": [["Cs", "4i", 0, 0, 0.2768], ["K", "2b", 0, 0.5, 0.5], ["Pu", "2d", 0.5, 0, 0.5], ["O", "2c", 0.5, 0.5, 0], ["O", "8l", 0, 0.2833, 0.0998]], "relaxed_in": "r²SCAN+U (U = 1 eV on Pu)", "starting_structure": "a calculated one from the Alexandria database"}, "ground_state": {"method": "r²SCAN+U", "program": "dft", "energy_above_hull_meV_per_atom": 22, "magnetic_order": "antiferromagnetic"}, "notes_on_the_results": {"notes": ["Because of the f moments of Pu, none of the figures below is given as a value.", "They are fitted to E = −Σ J e·e over pairs of unit vectors, so a positive J favours parallel spins. There are 5 couplings, out to 8.7 Å, which take in those of longer bonds. The fit misses the energies by 0.01 meV per spin, where those energies span 9.7 meV per spin. The spins are Pu 1.0 μB, by the orders' net moments. Spin–orbit coupling is left out, and the functional describes the f moments of Pu badly, so what follows may be far from the truth.", "The chief couplings in meV, each with the first atom's number of such neighbours and how their spins lie: Pu–Pu −4.82 (2 at 4.33 Å, opposed), +0.01 (2 at 6.29 Å, opposed), 0.00 (4 at 7.63 Å, parallel), 0.00 (8 at 7.86 Å, half opposed), −0.04 (2 at 8.66 Å, parallel).", "All of one atom's couplings add up to: Pu +9.53 meV. In such a sum each counts as positive where it favours this order. In the model, parallel spins lie 9.6 meV per spin above this order, with the structure held.", "Cooled in UppASD, the model ends in a spiral or canted state, 0.03 meV per spin below this order. That gain is 0.7% of the cooled state's energy. In that state the Pu–Pu pairs at 6.29 Å that are opposed in this order have a mean cosine of +1.00, and the Pu–Pu pairs at 7.63 Å that are parallel in this order have a mean cosine of −1.00.", "In a classical Monte Carlo (UppASD) the cooled state orders at 1.0 K, against 37 K in mean field. That state isn't the collinear order that was calculated. Its couplings of over a twentieth of the strongest join the spins only into chains. The Monte Carlo's figure then rests on what little holds the order together, and on the shape of the sample that was simulated, so it isn't given as a value. Whether and where the real crystal orders would also depend on quantum fluctuations and on the anisotropy, which is left out. The Curie–Weiss temperature is −37 K for these classical spins.", "The remaining notes are on the crystal's structure and ground state.", "The ground state's moments on plutonium are the spins alone, without the orbital moments that spin–orbit coupling brings. The real moments on plutonium, and their order, may be quite different, or they may vanish."]}, "run_times": {"this_property": ["r²SCAN+U single point, 8 runs (18 atoms, spin-polarised): from 41 s (24 k-points) to 1.8 min (36 k-points) on 4 vCPUs (Intel Xeon), summing to 9.9 min.", "r²SCAN+U single point, 8 runs (36 atoms, spin-polarised): from 42 s (15 k-points) to 84 s (24 k-points) on 16 vCPUs (Intel Xeon), summing to 7.8 min.", "UppASD, classical Heisenberg Monte Carlo temperature scan with the model's ground state (2 spins and 18 couplings per cell, supercells of some thousands of spins): 25 s on 16 vCPUs (AMD EPYC).", "Together these used 2.8 vCPU-hours."]}}